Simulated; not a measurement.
{"formula": "CuSbS2", "space_group": "Pnma", "property": "Seebeck coefficient against doping and temperature", "of": {"carriers": "electrons"}, "method": {"name": "Boltzmann equation at a constant relaxation time, on HSE06's bands with spin–orbit coupling, as our own script fitted them to its levels and r²SCAN's", "program": "The DFT code and BoltzTraP2 26.3.1", "known_error": "In our tests on 16 doped crystals with gaps under 1 eV in r²SCAN, it missed 66 measured coefficients by 20 μV/K in the median, and nine in ten by under 70."}, "notes": ["BoltzTraP2 interpolated the bands from 444 k-points that symmetry leaves distinct, and misses further points near the edges by about 3 meV.", "Each mass is that of one parabolic band with as many electrons and the same conductivity or Seebeck coefficient.", "The values without an axis are for grains of all orientations side by side.", "While one sign of carrier conducts, the coefficient depends on how the relaxation time changes with energy, and not on its length. The second set of values has scattering in proportion to the density of states, which in doped crystals missed measurements by more, nearly always falling short, and sometimes had the wrong sign.", "The highest power factor is sought among the dopings of 10¹⁷ to 10²¹ per cm³ that give the coefficient the carriers' own sign, and leave the Fermi level within 0.5 eV of the gap.", "Doping only moves the Fermi level in the static crystal's bands, which is crude at 10²¹ per cm³. Phonon drag and polarons are left out, and whether the crystal can be so doped or so heated isn't calculated.", "The remaining notes are on the crystal's structure and ground state.", "r²SCAN+rVV10 puts Cu's and Ag's filled d levels too high, so such a compound's gap is typically 0.6 to 1.1 eV too narrow, and can close."], "caution": "The crystal's structure or ground state is in some doubt; see the notes after the results.", "values": {"net_doping_per_cm3": [1e+18, 1e+19, 1e+20, 1e+21], "seebeck_coefficient_microvolt_per_K": {"300 K": [-617, -419, -228, -74], "600 K": [-702, -504, -308, -125], "900 K": [-744, -546, -348, -156]}, "seebeck_coefficient_with_scattering_by_density_of_states_microvolt_per_K": {"300 K": [-550, -353, -169, -51], "600 K": [-652, -454, -260, -100], "900 K": [-706, -508, -312, -132]}, "seebeck_coefficient_by_axis_microvolt_per_K": {"a": {"300 K": [-617, -419, -228, -68], "600 K": [-700, -502, -306, -124], "900 K": [-746, -548, -350, -161]}, "b": {"300 K": [-636, -438, -244, -83], "600 K": [-714, -516, -319, -128], "900 K": [-748, -550, -351, -153]}, "c": {"300 K": [-564, -367, -175, -40], "600 K": [-652, -454, -260, -105], "900 K": [-715, -518, -322, -153]}}, "conductivity_over_relaxation_time_1e18_per_ohm_m_s": {"300 K": [0.047, 0.47, 4.8, 43], "600 K": [0.044, 0.44, 4.4, 41], "900 K": [0.041, 0.41, 4.0, 38]}, "conductivity_over_relaxation_time_by_axis_1e18_per_ohm_m_s": {"a": {"300 K": [0.056, 0.56, 5.7, 51], "600 K": [0.052, 0.52, 5.2, 47], "900 K": [0.048, 0.48, 4.8, 44]}, "b": {"300 K": [0.062, 0.63, 6.6, 70], "600 K": [0.067, 0.67, 6.7, 66], "900 K": [0.064, 0.64, 6.4, 61]}, "c": {"300 K": [0.023, 0.23, 2.0, 8.7], "600 K": [0.014, 0.14, 1.3, 8.4], "900 K": [0.011, 0.1, 1.0, 8.1]}}, "undoped_seebeck_coefficient_microvolt_per_K": {"900 K": -485}, "undoped_seebeck_coefficient_with_scattering_by_density_of_states_microvolt_per_K": {"900 K": -539}, "undoped_seebeck_coefficient_by_axis_microvolt_per_K": {"a": {"900 K": -538}, "b": {"900 K": -529}, "c": {"900 K": -108}}, "undoped_conductivity_over_relaxation_time_1e18_per_ohm_m_s": {"900 K": 0.0012}, "undoped_conductivity_over_relaxation_time_by_axis_1e18_per_ohm_m_s": {"a": {"900 K": 0.0014}, "b": {"900 K": 0.0018}, "c": {"900 K": 0.00039}}, "undoped_carriers_of_each_sign_per_cm3": {"900 K": 2.1e+16}, "fermi_level_above_the_conduction_band_bottom_eV": {"300 K": [-0.11, -0.05, 0.01, 0.13], "600 K": [-0.29, -0.17, -0.05, 0.12], "900 K": [-0.49, -0.31, -0.13, 0.09]}, "conductivity_mass_in_electron_masses": {"300 K": [0.6, 0.6, 0.59, 0.65], "600 K": [0.63, 0.64, 0.64, 0.69], "900 K": [0.69, 0.69, 0.7, 0.75]}, "seebeck_mass_in_electron_masses": {"300 K": [2.6, 2.6, 2.6, 2.6], "600 K": [2.5, 2.5, 2.5, 2.4], "900 K": [2.3, 2.3, 2.3, 2.2]}, "highest_power_factor_over_relaxation_time_1e10_W_per_m_K2_s": {"300 K": 30, "600 K": 67, "900 K": 93}, "doping_at_that_power_factor_per_cm3": {"300 K": 3e+20, "600 K": 6e+20, "900 K": 8e+20}, "seebeck_coefficient_at_that_power_factor_microvolt_per_K": {"300 K": -140, "600 K": -162, "900 K": -175}, "gap_of_these_bands_eV": 1.6}, "structure": {"cell": {"a": 6.045, "b": 3.772, "c": 14.41}, "sites": [["Cu", "4c", 0.2458, 0.25, 0.1736], ["Sb", "4c", 0.2738, 0.25, 0.9364], ["S", "4c", 0.1216, 0.25, 0.3224], ["S", "4c", 0.378, 0.25, 0.5986]], "relaxed_in": "r²SCAN+rVV10", "starting_structure": "a measured one from the Crystallography Open Database"}, "ground_state": {"method": "r²SCAN+rVV10", "program": "dft", "energy_above_hull_meV_per_atom": 2, "magnetic_order": "none"}, "notes_on_the_results": {"notes": ["The bands are r²SCAN's, corrected by a fit to HSE06's own levels at 50 k-points. Near the edges the fit misses a point that is left out of it by about 14 meV, on average.", "The bands have a gap of 1.60 eV, against a gap of 0.99 eV in r²SCAN with spin–orbit coupling.", "Within 0.3 eV of their bottom, the conduction bands have minima at a point near k = (0.5, 0.46, 0.5) (one valley, shared by 2 bands), at a point near k = (0.17, 0, 0) (2 valleys, 0.01 eV higher), at the zone-boundary point k = (0.5, 0.5, 0.5) (one valley, shared by 2 bands, 0.04 eV higher) and at a point near k = (0.22, 0, 0.5) (2 valleys, 0.06 eV higher). Here k is in the reciprocal axes of the conventional cell. Near the valence band's top the fit misses one of HSE06's own levels by 52 meV. Valleys with a barrier of under 15 meV between them count as one.", "The undoped values hang on the gap, and the coefficient above all on the assumption that electrons and holes have the same relaxation time. At 900 K they hold only for a perfect crystal, since a real one's defects can outnumber so few carriers. At 300 and 600 K the gap is too wide for the sums to give them.", "The remaining notes are on the crystal's structure and ground state.", "Learned potentials relaxed some other structures of this formula and put them higher, and DFT didn't calculate them, so one may still be lower."]}, "run_times": {"this_property": ["r²SCAN single point, 2 runs (16 atoms): 13 s (30 k-points) and 25 s (120 k-points) on 4 vCPUs (Intel Xeon).", "r²SCAN single point with band energies (16 atoms, 30 k-points, bands at 56 k-points): 8 s on 16 vCPUs (AMD EPYC).", "r²SCAN single point with band energies, 4 runs (16 atoms, 30 k-points): from 12 s (bands at 15 k-points) to 23 s (bands at 29 k-points) on 4 vCPUs, summing to 74 s.", "r²SCAN+SOC single point with band energies, 11 runs (16 atoms, 30 k-points): from 16 s (bands at 8 k-points) to 1.8 min (bands at 78 k-points) on 16 vCPUs (AMD EPYC), summing to 7.5 min.", "Gaussian-process model of a hybrid's correction to the bands, 4 runs: 3 to 5 s each on 4 vCPUs (AMD EPYC), summing to 17 s.", "HSE06+SOC single point with band energies, 6 runs (16 atoms, 18 k-points, light settings): from 97 s (bands at 6 k-points) to 3.4 min (bands at 9 k-points) on 32 vCPUs (AMD EPYC), summing to 14 min.", "BoltzTraP2, band interpolation and Boltzmann transport (16 atoms, 16 bands, 444 irreducible k-points): 16 s on 4 vCPUs (AMD EPYC).", "BoltzTraP2, band interpolation and search for valleys (16 atoms, 16 bands, 444 irreducible k-points): 14 s on 4 vCPUs (AMD EPYC).", "Together these used 9.7 vCPU-hours."]}}